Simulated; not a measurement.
{"formula": "Cs8HBr4Cl3", "space_group": "R-3m", "property": "relaxed structure and formation energy", "method": {"name": "r²SCAN+rVV10", "program": "dft"}, "notes": ["A learned potential took the relaxation's first steps, and DFT finished it. No distortion of lower symmetry was looked for, except any that an order of spins or orbitals brings, so the crystal may be unstable against one.", "The hull is built from a list of measured and predicted phases of these elements, in the same method. Most of those were relaxed by a learned potential and then loosely by DFT, which in a few left the potential's cell as it was.", "A label such as Cs1 counts that element's sites, in the structure's order.", "The formation energy is relative to bcc Cs, H₂ molecules, solid Br₂ and Cl₂ molecules.", "Our list of phases has no other structure of this formula, so none was compared.", "The gap in r²SCAN+rVV10 is typically 20 to 30% too narrow, by our tests."], "caution": "Some of these results are doubtful; see the notes after them.", "values": {"formation_energy_eV_per_atom": -1.9, "energy_above_hull_meV_per_atom": 45, "cohesive_energy_eV_per_atom": 3.05, "band_gap_eV": 3.44, "density_g_per_cm3": 3.58, "volume_Å3_per_atom": 43.26, "magnetic_order": "none", "dimensions_of_bonding": 3, "is_polar": false, "nearest_neighbours_Å": {"Cs–H": 3.37, "Cs–Cl": 3.45, "Cs–Br": 3.57}, "neighbours": {"Cs1": "3 Cl at 3.45 Å and 3 Br at 3.57 Å [CsCl₃Br₃ octahedron]", "Cs2": "1 H at 3.37 Å, 2 Cl at 3.46 Å and 3 Br (2 at 3.57 and 1 at 3.65 Å) [CsHCl₂Br₃ octahedron, uneven bonds, angles 87 to 93°]", "H": "6 Cs at 3.37 Å", "Br1": "6 Cs at 3.65 Å", "Br2": "6 Cs at 3.57 Å", "Cl": "6 Cs (2 at 3.45 and 4 at 3.46 Å)"}, "lowest_mixture_of_other_formulas": [{"formula": "CsBr", "space_group": "Pm-3m", "share_of_atoms": 0.5, "formation_energy_eV_per_atom": -2.06, "structure_is_from": "the Materials Project"}, {"formula": "CsCl", "space_group": "Pm-3m", "share_of_atoms": 0.375, "formation_energy_eV_per_atom": -2.341, "structure_is_from": "the Materials Project"}, {"formula": "CsH", "space_group": "Pm-3m", "share_of_atoms": 0.125, "formation_energy_eV_per_atom": -0.3, "structure_is_from": "the Materials Project"}], "energy_above_that_mixture_meV_per_atom": 45}, "structure": {"cell": {"a": 9.925, "c": 24.341}, "sites": [["Cs", "6c", 0, 0, 0.2543], ["Cs", "18h", 0.1626, 0.8374, 0.0772], ["H", "3a", 0, 0, 0], ["Br", "3b", 0, 0, 0.5], ["Br", "9d", 0.5, 0, 0.5], ["Cl", "9e", 0.5, 0, 0]], "relaxed_in": "r²SCAN+rVV10", "before_relaxation": {"source": "a calculated one from the Alexandria database", "space_group": "R-3m", "cell": {"a": 10.148, "c": 24.934}, "sites": [["Cs", "6c", 0, 0, 0.2538], ["Cs", "18h", 0.1633, 0.8367, 0.078], ["H", "3a", 0, 0, 0], ["Br", "3b", 0, 0, 0.5], ["Br", "9d", 0.5, 0, 0.5], ["Cl", "9e", 0.5, 0, 0]]}}, "notes_on_the_results": {"notes": ["The CsH in the mixture lies 7 meV per atom below a measured form, which is in space group Fm-3m (COD 9008622).", "No moments survive from a start with parallel spins.", "Whether the band gap is direct is left open, since the calculated cell is nearly 4 copies of a smaller one, whose bands it folds together."], "on_the_method": {"known_error": "On compounds with a large volume per atom in our tests, it missed measured formation enthalpies by 0.06 eV per atom and volumes by 1.7% on average. Its competing phases and elements may have used any of our builds. Put on one zero, their energies agreed within 0.13 meV per atom in nine of ten, but about one magnetic run in fifty ended in another state."}}, "run_times": {"relaxation_and_ground_state": ["The learned potential PET-MAD, first guess at the structure, which DFT may not use (16 atoms): 19 s on 4 vCPUs (AMD EPYC).", "r²SCAN+rVV10 single point (16 atoms, 16 k-points, spin-polarised): 18 s on 4 vCPUs (Intel Xeon).", "r²SCAN+rVV10 relaxation, 2 runs (16 atoms): 5 s (4×4×4 k-mesh, 2 steps) and 6 s (16 k-points, 5 steps) on 16 vCPUs (AMD EPYC).", "r²SCAN+rVV10 single point with band energies, 2 runs (16 atoms, 16 k-points, bands at 29 k-points): 8 to 12 s each on 16 vCPUs.", "Together these used 11 vCPU-minutes."]}}